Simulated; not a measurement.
{"fragment": "CNCO", "formula": "C2NO", "face": "Ru(10-15)", "about": "Part of a network of reactions for the thermal atomic layer deposition of Ru on itself. The slab was cut from the crystal at rev-vdW-DF2's lattice (a = 2.711, c = 4.276 Å), and is 7.2 Å thick, with its lowest 50% of atoms held. It has narrow (0001) terraces, between steps of both close-packed sorts. In rev-vdW-DF2's tests of this slab with Cl, CO and an adatom, a finer k-mesh than the energies' moved an energy of adsorption by up to 0.01 eV (0.6%), a wider cell (where the site was the same) by 0.01 eV (0.6%), and more held layers by 0.13 eV (7.0%), where the percentages are of those energies' mean size.", "method": "Plane-wave PAW DFT. rev-vdW-DF2 made the structures and vibrations, from starts that learned potentials proposed, and r²SCAN+rVV10, optB88-vdW and RPBE are single points on those structures. optB88-vdW is close kin to rev-vdW-DF2, so their agreement shows little, and RPBE has no dispersion, so it binds large fragments too weakly. A star marks what is adsorbed. Each fragment is alone in its cell on a clean face, where a film that grows is crowded and rough. Energies are electronic, with no zero-point energy unless they say so. The slab is Ru80, with its lowest 40 atoms held, in a cell of 1.35 nm² by 22.5 Å, with a dipole correction. Its k-mesh is 2×2 shifted for structures and 3×3 for energies, which are extrapolated from a Gaussian smearing of 0.2 eV. Each energy had a search for lower electronic states. rev-vdW-DF2's also tested for a magnet, and the other methods have spin only where it found one. Free molecules and solids were relaxed in rev-vdW-DF2 too, in cells and meshes of their own, and each method has one cutoff for them and the slab. Atoms count as bonded within 1.22 times the sum of their covalent radii plus 0.1 Å, and hollows of different stacking aren't told apart. Wavenumbers are with the slab held still, so by the reduced mass the stretch of a bond to one of its atoms is too low, by up to about half where that atom is much the lighter.", "search": "The learned potential PET-MAD relaxed 112 starts, which were made by docking it at random sites. It then tried 64 changes to the lowest. Another learned potential relaxed 144 more starts. DFT relaxed 5 of the proposed structures.", "known_errors": ["Against 9 binding energies of H, O and small molecules on Ru, Rh and Ir, derived from measurements, the mean absolute error was 0.33 eV (29% of the mean size) in rev-vdW-DF2, 0.49 (43%) in r²SCAN+rVV10, 0.33 (29%) in optB88-vdW and 0.29 (25%) in RPBE. In rev-vdW-DF2, all of them were too strong. RPBE's error is mostly that of NH₃ and two alkanes, which it binds too weakly or not at all. In rev-vdW-DF2, 7 differences between them of over 0.2 eV (0.61 on average) were 25% off, and 100% had the right sign. So rev-vdW-DF2 missed our pass mark (0.2 eV and 25%, with differences under 50% off and 85% right in sign). Trends between faces are barely tested. No measured case had a halogen, a precursor or a large ligand, or was on Mo or a compound.", "No measured case had B, Si, P, a bare cluster or a C–C scission, and the error in an energy of formation grows with each atom.", "A random 75 early fragments were searched again, about three times as hard and from another seed. In rev-vdW-DF2 that found a state over 0.1 eV lower (3% of a mean formation energy) in 6 of them, by at most 0.8 eV. The larger ones among them had had about 50 to 65 starts on PET-MAD, where later ones have 112."], "first_starts_that_became_something_else_on_PET-MAD": {"CN* + CO*": 9, "[N]1[C]2[O][C]12*": 1}, "formation_energy_eV": {"reaction": "2 CH4(g) + NH3(g) + H2O(g) → CNCO* + 6.5 H2(g)", "rev-vdW-DF2": 2.94, "r²SCAN+rVV10": 3.35, "optB88-vdW": 2.95, "RPBE": 4.07, "range": "1.13 eV, 34% of their mean size (0.41 eV without RPBE)", "signs": "agree"}, "in_rev-vdW-DF2": {"bonded": "C to 3 Ru; N to 2 Ru; C to 1 Ru", "bonds_to_the_slab_Å": {"C1–Ru(s)": [2.04, 2.05, 2.06], "N2–Ru(s)": [2.12, 2.31], "C3–Ru(s)": [1.99]}, "own_bonds_Å": {"C1–N2": 1.37, "N2–C3": 1.5, "C3–O4": 1.19}, "bader_charge_e": -0.99, "bader_charges_e": {"C1": -0.03, "N2": -0.98, "C3": 1.09, "O4": -1.07}, "work_function_eV": {"clean": 4.87, "with_it": 5.31}, "d_band_centre_of_the_bonded_atoms_when_clean_eV": -1.45, "largest_move_of_a_slab_atom_Å": 0.14, "wavenumbers_cm-1": "61 152 237 328 333 392 417 437 564 632 1062 1761", "poses_and_their_eV_above_it_on_the_structures_mesh": [["C to 3 Ru; N to 2 Ru; C to 1 Ru", 0.0], ["C to 4 Ru; N to 2 Ru; C to 3 Ru; O to 1 Ru", 0.14], ["C to 3 Ru; C to 2 Ru; O to 1 Ru", 0.15], ["C to 3 Ru; C to 2 Ru; O to 1 Ru", 0.2], ["C to 2 Ru; C to 1 Ru; O to 1 Ru", 0.36]], "structure_Å": "C1 0.00 0.00 -0.07; N2 1.02 0.20 0.83; C3 1.64 -0.92 1.61; O4 1.38 -1.27 2.72; Ru(s) 0.41 -1.41 -1.50; Ru(s) 0.10 1.42 -1.52; Ru(s) -1.97 -0.23 -0.63; Ru(s) 2.69 -1.12 -0.06; Ru(s) 2.32 1.60 -0.08"}, "run_times": ["a search for a fragment's poses with the learned potential PET-MAD (84 atoms): 701 s on 16 vCPUs (Intel Xeon).", "relaxations with a learned potential, and not DFT (84 atoms): 24 s on one shared H100.", "rev-vdW-DF2 relaxation of a slab, 6 runs (80 to 84 atoms): 45 to 197 s each on 16 vCPUs (AMD EPYC, Intel Xeon).", "rev-vdW-DF2 single point on a slab, with a search for lower electronic states, 3 runs (80 to 84 atoms): 29 to 713 s each on 16 vCPUs (AMD EPYC).", "r²SCAN+rVV10 single point on a slab, with a search for lower electronic states, 2 runs (80 to 84 atoms): 156 to 241 s each on 16 vCPUs (AMD EPYC).", "optB88-vdW single point on a slab, with a search for lower electronic states, 2 runs (80 to 84 atoms): 54 to 59 s each on 16 vCPUs (AMD EPYC).", "RPBE single point on a slab, with a search for lower electronic states, 2 runs (80 to 84 atoms): 37 to 155 s each on 16 vCPUs (AMD EPYC, Intel Xeon).", "rev-vdW-DF2 force constants of an adsorbate by finite differences in the DFT code (84 atoms): 1,395 s on 16 vCPUs (Intel Xeon)."]}